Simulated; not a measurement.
{"formula": "LaSbO4", "space_group": "P2_1/c", "property": "point defect", "of": {"defect": "interstitial H"}, "method": {"name": "r²SCAN supercell at one k-point, searched from several starting structures in PBEsol, corrected for its size, and set against HSE06's band edges", "program": "VASP 6.6.1, with our DFT code for the band edges and the permittivity, and pydefect 0.10.1 for the correction", "known_error": "This sort of defect wasn't checked systematically, but donors' levels deeper than 0.1 eV were 0.4 eV from measured ones on average, and anion vacancies' 0.6 eV; formation energies were 0.5 eV off for Schottky and Frenkel pairs, nearly all in halides, and a like calculation of neutral oxygen vacancies was 0.8 eV off."}, "notes": ["Charges from +1 to −1 were calculated, in a supercell of 96 atoms whose images lie 10.8 Å apart. There, at one mean-value k-point, away from Γ, VASP relaxed eleven defect structures with PBEsol, and then, with r²SCAN, the best at each charge that the defect held. A relaxation stops, often at its first step in the second functional, once it is predicted to gain under 4 meV more in the first or 8 meV in the second, and that gain is counted. One that runs out of steps may have up to 50 meV left. The size correction (after Kumagai and Oba) uses a static permittivity of 12.4 to 18.3 by axis.", "Only its likeliest places were calculated, so a lower one may have been missed. Only the nearest neighbours are listed, so longer bonds may be left out. HSE06 often makes so wide a gap too narrow, by a few tenths of an eV or, in the widest, by over 2 eV, so levels may lie further from one edge or both than is given, and one just inside the true gap may be missed. The edges' error also passes into the formation energies of charged states, and of those with a shallow or localised carrier.", "The remaining notes are on the crystal's structure and ground state.", "The gap in r²SCAN is typically 20 to 30% too narrow, by our tests."], "caution": "Some of these results are doubtful; see the notes after them.", "values": {"host_band_gap_eV": 4.96, "stable_charges": [1, -1], "further_charges_may_be_stable": true, "transition_levels": [{"charges": "+1/-1", "above_valence_band_eV": 3.71, "below_conduction_band_eV": 1.25}], "formation_energy_with_fermi_level_at_valence_band_top_eV": {"+1": -2.4, "-1": 5.01}, "formation_energy_with_fermi_level_in_mid_gap_eV": 0.08, "growth_for_these_energies": {"favours_the_defect": "most", "chemical_potentials_from_elements_at_0_K_eV": {"H": -0.71}, "in_equilibrium_with": ["H₂ gas at 1000 K and 1 bar"]}}, "structure": {"cell": {"a": 5.421, "b": 5.095, "c": 13.672, "beta": 109.52}, "sites": [["La", "4e", 0.1553, 0.1994, 0.1638], ["Sb", "4e", 0.4189, 0.2485, 0.4306], ["O", "4e", 0.0877, 0.1244, 0.333], ["O", "4e", 0.2563, 0.5638, 0.4722], ["O", "4e", 0.3632, 0.0714, 0.5552], ["O", "4e", 0.4948, 0.1045, 0.8136]], "relaxed_in": "r²SCAN", "starting_structure": "a calculated one from the Materials Project"}, "ground_state": {"method": "r²SCAN", "program": "our DFT code", "energy_above_hull_meV_per_atom": 0, "magnetic_order": "none"}, "notes_on_the_results": {"notes": ["Aligned by the mean electrostatic potential, HSE06's valence-band top lies 0.78 eV below r²SCAN's, and its conduction-band bottom 0.34 eV above r²SCAN's, whose gap is 3.84 eV with the supercell's settings. These values leave out spin–orbit coupling, which hardly changes the ground state's gap. Unless it is said below, a deep level stays put while those edges move, so its depth changes by that edge's shift.", "The level (+1/−1) takes more than one electron at once, but there the charge 0 lies 0.01 eV higher with its electron self-trapped (and its self-interaction taken out), so near that a negative U isn't shown.", "At a charge of +1, it has 1 O at 0.99 Å. At a charge of −1, it has 1 O at 0.98 Å, and one O atom has moved 0.9 Å towards it.", "The following capture's numbers are only for information, and aren't settled, since one of its two states is never stable. At a charge of 0 the defect can capture a hole from the valence-band top, which frees 3.72 eV. The atoms then move, by 4.1 amu^½ Å in mass-weighted distance, and give 1.93 eV to phonons, so the emission peaks at 1.79 eV. Of that relaxation, 0.33 eV is the correction for the cell's size, mostly for the ions' polarisation beyond it. The motion and its forces are only those within the cell. By the forces that set off that motion, the phonons' mean energy is 54 meV, and so the Huang–Rhys factor is 36. That makes the band 0.76 eV wide at half its height in the cold, and 0.86 eV at 300 K. The two states' parabolas cross 0.41 eV up, which is the classical barrier to capture without light. Any error in HSE06's gap passes into these energies. This capture is at the level (+1/0), 3.72 eV above the valence-band top and 1.24 eV below the conduction-band bottom. That isn't among the levels above, since the state at a charge of 0 misses being stable by 0.01 eV where it comes nearest. In that state the electron traps itself. 33% of its orbital is on one Sb, with 56% in all on five O nearby. The Sb's 6 bonds to O, of 1.91 to 2.08 Å, lengthen by between 0.02 and 0.46 Å.", "In r²SCAN the lowest state at a charge of −1 came from the proton's own structure, and lies 1.17 eV below the best from the other starting structures. From +1 to that state the H stays bonded to O, and one Sb–O bond lengthens from 2.08 to 2.80 Å.", "H is bonded at −1 as it is at +1, so it isn't a hydride there, and the two electrons are on the host.", "With the Fermi level at the valence-band top, the formation energy is 1.32 eV at a charge of 0. By these runs that charge is never stable.", "H₂ is taken as no richer than at 1000 K and 1 bar, and all else is at 0 K. Steam and hydrogen's other gaseous compounds are counted only as solids at 0 K, so in a crystal that hydrogen reduces easily the true formation energy is higher. With the Fermi level less than 2.40 eV above the valence-band top its energy is below zero, so it would form until it had pushed the Fermi level back.", "The remaining notes are on the crystal's structure and ground state.", "Only estimates put some other structures of this formula higher, so one may still be lower. They rest partly on a stored DFT result in ABINIT's r²SCAN, shifted by a fit to the scale of our DFT code's r²SCAN, and partly on a structure that a learned potential relaxed, and DFT didn't."]}, "run_times": {"this_property": ["Our DFT code, r²SCAN single point (24 atoms, 32 k-points): 17 s on 4 vCPUs (AMD EPYC).", "Our DFT code, HSE06 single point (24 atoms, 18 k-points): 1.7 min on 16 vCPUs (AMD EPYC).", "Our DFT code, r²SCAN single point with band energies (24 atoms, 60 k-points, bands at 4 k-points): 11 s on 16 vCPUs (AMD EPYC).", "Our DFT code, r²SCAN DFPT Γ-point phonons, permittivity and Born charges with their ground state (24 atoms, 32 k-points, further k-points of its own for the field's response): 80 s on 16 vCPUs (AMD EPYC).", "pydefect, finite-size charge corrections, 18 runs: 2 to 7 s each on 4 vCPUs (AMD EPYC), summing to 54 s.", "Its runs, timed or not, include those on the perfect crystal, and any on an element, but not those behind its hull of competing phases."]}}